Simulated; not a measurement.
{"formula": "YCoSn", "space_group": "P-62m", "property": "plasma frequency and Fermi velocity", "method": {"name": "r²SCAN", "program": "The DFT code and BoltzTraP2 26.3.1", "known_error": "In our tests on 28 metals, its plasma frequencies missed the measured ones by 13% in the median and were mostly too high, most of all in the magnets Fe and FeSn, at 1.7 and 2.6 times the measured."}, "notes": ["BoltzTraP2 interpolated the bands from 700 irreducible k-points. The sums over the Fermi surface are at 300 K, without spin–orbit coupling, averaged over magnetic domains. The plasma frequency is Drude's, unscreened. All electrons are taken to have one mean free path λ, which isn't calculated. Correlations that make electrons heavier are left out.", "These are the figures of the magnetic order that is given, and can change much with that order.", "The remaining notes are on the crystal's structure and ground state.", "r²SCAN puts the magnetic metals Cr, Fe and Co too low in energy beside many of their compounds, so one that has been made can seem unstable, most of all where that element is among its competing phases.", "r²SCAN can give a metal moments that are too large, or that the real one lacks, and can choose the wrong order."], "caution": "The crystal's structure or ground state is in some doubt; see the notes after the results.", "structure": {"cell": {"a": 7.308, "c": 3.929}, "sites": [["Y", "3f", 0.4006, 0, 0], ["Co", "1a", 0, 0, 0], ["Co", "2d", "1/3", "2/3", 0.5], ["Sn", "3g", 0.7468, 0, 0.5]], "relaxed_in": "r²SCAN", "starting_structure": "a calculated one from the Open Quantum Materials Database"}, "values": {"plasma_frequency_eV": 1.76, "rms_fermi_velocity_1e5_m_per_s": 2.41, "resistivity_times_mean_free_path_1e-16_ohm_m2": 42.0, "lowest_plasma_frequency_eV": 1.65, "highest_plasma_frequency_eV": 1.96, "resistivity_times_mean_free_path_along_best_axis_1e-16_ohm_m2": 32.9, "resistivity_times_mean_free_path_along_worst_axis_1e-16_ohm_m2": 48.8}, "ground_state": {"method": "r²SCAN", "program": "dft", "energy_above_hull_meV_per_atom": 133, "magnetic_order": "antiferromagnetic"}, "notes_on_the_results": {"notes": ["The plasma frequency is 1.65 eV in the ab plane and 1.96 along c, with a root mean square of 1.76. On their own k-mesh, these sums have 0.41 states per eV and atom at the Fermi level.", "The resistivity times λ is 48.8 × 10⁻¹⁶ Ω m² in the ab plane and 32.9 along c, with a harmonic mean of 42.0.", "The remaining notes are on the crystal's structure and ground state.", "Another structure of this formula, one from the Materials Project in space group Pnma, lies 67 meV per atom below the crystal.", "In its magnetic order, a distortion strains the crystal by up to 0.7% and shifts atoms by up to 0.04 Å, which is averaged out in the structure that is given."]}, "run_times": {"this_property": ["r²SCAN single point with band energies, 8 runs (18 atoms, 240 k-points, spin-polarised): from 81 s (bands at 48 k-points) to 5.4 min (bands at 270 k-points) on 16 vCPUs, summing to 24 min.", "BoltzTraP2, band interpolation and Boltzmann transport, 4 runs (18 atoms, 20 bands): from 4 s (48 irreducible k-points) to 7 s (700 irreducible k-points) on 4 vCPUs (Intel Xeon), summing to 20 s.", "Together these used 6.4 vCPU-hours."]}}